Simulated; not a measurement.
{"material": "amorphous Al₀.₉Y₀.₁O₀.₉₁N₀.₃₉ on 4H-SiC", "family": "amorphous insulators on GaN and silicon carbide", "design": {"channel": "4H-SiC", "host": "Al", "guest": "Y", "share": 0.1, "nitrogen": 0.3}, "what": "one cell of amorphous Al₀.₉Y₀.₁O₀.₉₁N₀.₃₉", "formula": "Al50Y6N22O51", "method": "Quenched from the melt with the learned potential PET-MAD, which also gave the vibrations, and relaxed with its cell in r²SCAN (our DFT code). The gap with vibrations is from one snapshot, so its difference from the gap at rest is noisy. A gap is at Γ. It passes over one filled level for every 20 anions, and up to as many empty ones that are spread over fewer than ten atoms. Our DFT code is version 0.2.0, and VASP is version 6.6.1, in our patched build r10. PET-MAD gives forces in two ways, as the gradient of its energy and by a quicker direct prediction, which needn't agree with it. This cell was quenched with the gradient, and the glasses in the method's own check against measurements with the direct forces. The optical permittivity is from r²SCAN in VASP.", "check_against_measurements": {"summary": "Barriers for holes were compared with 18 photoemission values from three groups, mostly of simple oxides on GaN. A change of insulator within one group's values was 0.63 eV off, against 1.03 eV for predicting no change, but among the metal oxides alone it was hardly better than predicting no change. Barriers for electrons failed the same check (1.6 eV off, no better than no change), and oxynitrides, the interface's own dipole and the other properties are unchecked.", "properties": {"barrier for holes": {"bar": "missed, with an error in a change of 0.63 eV, where 0.5 was allowed and predicting no change gives 1.03", "least_change_taken_as_resolved": "0.65 eV"}}, "failed": {"barrier for electrons": "an error in a change of 1.63 eV, against a bar of 0.50 and 1.60 for predicting no change"}}, "known_limit": "Against 12 measured cases on GaN and SiC, ten of this method's conduction edges were within about 0.8 eV, as often high as low. MgO's was about 3 eV too low, and that of an oxide of Al and Ti 1.5 eV too high. So a change in the barrier for electrons between insulators was no better than predicting none.", "caveats": ["By our own rule, a cell is partly crystallised if its cations' strongest Bragg peak is over half a perfect crystal's. Glassy ones have 0.15 to 0.4 of it, and some lie between.", "The hybrid's gaps of these glasses can miss those of real films by about 2 eV either way. Silica's is 9.9 eV against a measured 8.9 (Afanas'ev and Stesmans, 2000), and MgO's barriers on GaN are 2.3 eV for holes and 0.1 for electrons, against a measured 1.2 and 2.8 (Supardan and colleagues, 2019)."], "quench_ps": 13.8, "partly_crystallised": false, "density_g_cm3": 3.407, "optical_permittivity_zz": 3.41, "gap_ev": {"r2scan": 3.853, "hse06": 4.712, "dielectric_dependent_pbe0": 5.823, "dielectric_dependent_pbe0_with_vibrations": 5.646}, "cations": {"Al": {"anions_around": 4.32, "median_bond_angstrom": 1.835}, "Y": {"anions_around": 7.5, "median_bond_angstrom": 2.462}}, "largest_force_left_ev_angstrom": 0.028, "structure_from_learned_potential": {"lattice_angstrom": [[11.368, 0.0, 0.0], [0.0, 11.368, 0.0], [0.0, 0.0, 11.368]], "sites_fractional": [["O", 0.5425, 0.2177, 0.1189], ["O", 0.5311, 0.3534, 0.7399], ["N", 0.0399, 0.1815, 0.0118], ["Al", 0.0568, 0.3387, 0.9809], ["N", 0.4866, 0.6217, 0.399], ["Al", 0.1705, 0.9055, 0.7877], ["N", 0.9182, 0.5984, 0.7846], ["N", 0.858, 0.9577, 0.98], ["Al", 0.4867, 0.6482, 0.2349], ["O", 0.7562, 0.0579, 0.359], ["O", 0.776, 0.8057, 0.1488], ["N", 0.7225, 0.9852, 0.5836], ["O", 0.8134, 0.7567, 0.4422], ["N", 0.062, 0.1689, 0.3394], ["Al", 0.8977, 0.1107, 0.9503], ["O", 0.9896, 0.5983, 0.4021], ["O", 0.4832, 0.394, 0.9776], ["Al", 0.1992, 0.1253, 0.9688], ["O", 0.9203, 0.3727, 0.4258], ["Y", 0.6745, 0.8642, 0.9872], ["Al", 0.5397, 0.469, 0.4435], ["Al", 0.7635, 0.1012, 0.1976], ["O", 0.692, 0.1975, 0.6661], ["Al", 0.0602, 0.107, 0.7164], ["Al", 0.0488, 0.6631, 0.8474], ["Al", 0.0167, 0.5349, 0.1165], ["Al", 0.0517, 0.1205, 0.1744], ["Y", 0.7097, 0.2554, 0.4317], ["Al", 0.9263, 0.0733, 0.3758], ["O", 0.1357, 0.9823, 0.6589], ["N", 0.1469, 0.5964, 0.207], ["Al", 0.1049, 0.6061, 0.6016], ["Al", 0.1368, 0.758, 0.2092], ["Al", 0.9634, 0.4537, 0.7483], ["O", 0.6819, 0.5699, 0.7337], ["Al", 0.4235, 0.2617, 0.4412], ["O", 0.6538, 0.4268, 0.5505], ["Al", 0.4482, 0.8805, 0.8134], ["Al", 0.6877, 0.3565, 0.7128], ["Al", 0.4457, 0.2898, 0.8653], ["O", 0.4153, 0.4028, 0.5163], ["N", 0.3127, 0.3571, 0.772], ["O", 0.3137, 0.5789, 0.9195], ["Al", 0.2474, 0.6082, 0.072], ["N", 0.9754, 0.3959, 0.2034], ["Al", 0.2242, 0.2555, 0.6853], ["Al", 0.5911, 0.0828, 0.616], ["N", 0.4081, 0.5895, 0.6624], ["Al", 0.3063, 0.0649, 0.2508], ["Al", 0.9014, 0.9049, 0.836], ["Al", 0.4768, 0.0998, 0.0342], ["O", 0.1986, 0.9733, 0.9291], ["O", 0.5319, 0.1638, 0.4973], ["N", 0.9161, 0.07, 0.7765], ["Y", 0.2015, 0.8774, 0.5018], ["Al", 0.2251, 0.4499, 0.8729], ["Al", 0.641, 0.2787, 0.0008], ["O", 0.7461, 0.4973, 0.3548], ["Al", 0.8459, 0.3225, 0.1305], ["Al", 0.5522, 0.654, 0.7058], ["N", 0.4975, 0.7283, 0.8408], ["O", 0.6038, 0.878, 0.3711], ["O", 0.3295, 0.2147, 0.3145], ["O", 0.7816, 0.2484, 0.2557], ["O", 0.9331, 0.9339, 0.4434], ["Al", 0.6702, 0.8673, 0.6759], ["N", 0.9174, 0.0393, 0.2074], ["O", 0.1068, 0.8048, 0.3508], ["O", 0.3895, 0.5575, 0.1447], ["Y", 0.3975, 0.3384, 0.1502], ["Al", 0.8946, 0.904, 0.1254], ["Al", 0.3315, 0.6694, 0.7869], ["Y", 0.7675, 0.5976, 0.5457], ["O", 0.1805, 0.1574, 0.8043], ["N", 0.7282, 0.6274, 0.9732], ["O", 0.7923, 0.1936, 0.0371], ["O", 0.0775, 0.234, 0.625], ["Al", 0.2053, 0.1757, 0.4179], ["O", 0.3763, 0.7947, 0.5013], ["O", 0.6568, 0.0036, 0.135], ["Al", 0.3894, 0.8668, 0.0838], ["O", 0.4615, 0.9469, 0.9548], ["Al", 0.9714, 0.7727, 0.4361], ["O", 0.8539, 0.3657, 0.6777], ["O", 0.0397, 0.4657, 0.6106], ["Al", 0.9585, 0.3199, 0.5652], ["O", 0.5324, 0.9642, 0.7105], ["O", 0.3039, 0.8301, 0.7642], ["O", 0.1644, 0.3932, 0.3745], ["Al", 0.7558, 0.6552, 0.1325], ["N", 0.7105, 0.4018, 0.0941], ["Al", 0.4162, 0.4278, 0.6699], ["O", 0.1996, 0.3965, 0.0226], ["N", 0.4243, 0.0002, 0.1743], ["Al", 0.5595, 0.9187, 0.2249], ["N", 0.7648, 0.8229, 0.7971], ["O", 0.0515, 0.7489, 0.5719], ["Al", 0.1276, 0.8525, 0.0012], ["Y", 0.5217, 0.5852, 0.9895], ["O", 0.8847, 0.1727, 0.5232], ["N", 0.2511, 0.7806, 0.083], ["O", 0.196, 0.0766, 0.141], ["O", 0.1731, 0.6203, 0.7492], ["N", 0.5396, 0.3612, 0.3243], ["O", 0.0308, 0.8316, 0.12], ["O", 0.3442, 0.1885, 0.9878], ["O", 0.622, 0.5873, 0.1885], ["Al", 0.1406, 0.5444, 0.3596], ["Al", 0.8177, 0.1007, 0.6473], ["O", 0.0901, 0.605, 0.988], ["Al", 0.5297, 0.775, 0.461], ["Al", 0.3646, 0.635, 0.5111], ["O", 0.0789, 0.3929, 0.8339], ["Al", 0.7769, 0.47, 0.9645], ["O", 0.7179, 0.3617, 0.8701], ["N", 0.5133, 0.7803, 0.1414], ["N", 0.6181, 0.7417, 0.589], ["Al", 0.0364, 0.3244, 0.3289], ["O", 0.2488, 0.0234, 0.3902], ["O", 0.2167, 0.6025, 0.4868], ["Al", 0.7614, 0.9146, 0.4391], ["N", 0.0494, 0.8232, 0.8561], ["Al", 0.896, 0.5021, 0.3155], ["Al", 0.6544, 0.4382, 0.2372], ["O", 0.9247, 0.4238, 0.996], ["O", 0.8888, 0.6, 0.1836], ["Al", 0.7779, 0.6629, 0.8227], ["O", 0.5528, 0.1759, 0.9061], ["O", 0.2896, 0.2153, 0.5441]]}, "structure_after_r2scan": {"lattice_angstrom": [[11.361, -0.106, -0.124], [-0.106, 11.446, 0.101], [-0.124, 0.101, 11.272]], "sites_fractional": [["O", 0.5431, 0.2174, 0.1192], ["O", 0.5277, 0.3452, 0.735], ["N", 0.0413, 0.1827, 0.0124], ["Al", 0.0565, 0.3411, 0.9878], ["N", 0.4895, 0.6211, 0.3991], ["Al", 0.1677, 0.9058, 0.7864], ["N", 0.9129, 0.5984, 0.7793], ["N", 0.8577, 0.9592, 0.9798], ["Al", 0.4887, 0.6478, 0.2336], ["O", 0.7572, 0.0572, 0.3568], ["O", 0.7771, 0.8054, 0.1515], ["N", 0.7211, 0.9861, 0.582], ["O", 0.8138, 0.7562, 0.4449], ["N", 0.0647, 0.1688, 0.34], ["Al", 0.8985, 0.1118, 0.9506], ["O", 0.9923, 0.5969, 0.4058], ["O", 0.4791, 0.3961, 0.973], ["Al", 0.1984, 0.1252, 0.9685], ["O", 0.9237, 0.3692, 0.4247], ["Y", 0.6739, 0.864, 0.9861], ["Al", 0.5432, 0.4692, 0.4432], ["Al", 0.7656, 0.1012, 0.1944], ["O", 0.692, 0.1934, 0.6669], ["Al", 0.0609, 0.1075, 0.7136], ["Al", 0.0467, 0.6632, 0.8443], ["Al", 0.0162, 0.5394, 0.1198], ["Al", 0.0541, 0.1197, 0.1752], ["Y", 0.7135, 0.2552, 0.4288], ["Al", 0.9263, 0.0746, 0.3756], ["O", 0.1339, 0.9848, 0.6566], ["N", 0.148, 0.5996, 0.2097], ["Al", 0.1017, 0.6067, 0.5983], ["Al", 0.1376, 0.7592, 0.211], ["Al", 0.9608, 0.4534, 0.7515], ["O", 0.6762, 0.5749, 0.7392], ["Al", 0.4275, 0.2652, 0.4368], ["O", 0.6566, 0.4279, 0.5546], ["Al", 0.4448, 0.8817, 0.8116], ["Al", 0.6847, 0.3486, 0.7114], ["Al", 0.4434, 0.2876, 0.8641], ["O", 0.4175, 0.4038, 0.5141], ["N", 0.3112, 0.3591, 0.7713], ["O", 0.3099, 0.5799, 0.9198], ["Al", 0.246, 0.6095, 0.0736], ["N", 0.9787, 0.3975, 0.2028], ["Al", 0.2269, 0.2545, 0.683], ["Al", 0.5904, 0.0809, 0.6123], ["N", 0.4063, 0.589, 0.6642], ["Al", 0.31, 0.0626, 0.2518], ["Al", 0.9011, 0.9069, 0.8368], ["Al", 0.4777, 0.0985, 0.035], ["O", 0.1955, 0.974, 0.9286], ["O", 0.5332, 0.1643, 0.4926], ["N", 0.918, 0.0706, 0.7771], ["Y", 0.2059, 0.875, 0.5066], ["Al", 0.2278, 0.4459, 0.8757], ["Al", 0.6425, 0.2763, 0.0006], ["O", 0.7475, 0.4902, 0.3554], ["Al", 0.8466, 0.3249, 0.1288], ["Al", 0.5493, 0.6579, 0.7082], ["N", 0.4937, 0.7312, 0.8408], ["O", 0.6073, 0.8765, 0.3694], ["O", 0.3308, 0.2126, 0.3129], ["O", 0.7866, 0.2463, 0.2545], ["O", 0.9325, 0.935, 0.4448], ["Al", 0.6684, 0.8686, 0.6757], ["N", 0.9184, 0.0396, 0.2075], ["O", 0.1064, 0.8073, 0.3516], ["O", 0.3891, 0.5577, 0.1438], ["Y", 0.3957, 0.3359, 0.1445], ["Al", 0.8957, 0.905, 0.1272], ["Al", 0.3274, 0.6698, 0.7849], ["Y", 0.7675, 0.601, 0.5567], ["O", 0.182, 0.1578, 0.8036], ["N", 0.7296, 0.6285, 0.9748], ["O", 0.7929, 0.1936, 0.0365], ["O", 0.0794, 0.2361, 0.6228], ["Al", 0.2095, 0.1694, 0.4187], ["O", 0.3787, 0.792, 0.4958], ["O", 0.6562, 0.0046, 0.1303], ["Al", 0.3885, 0.8668, 0.0824], ["O", 0.4578, 0.9483, 0.9527], ["Al", 0.9713, 0.7762, 0.4369], ["O", 0.8535, 0.3608, 0.6805], ["O", 0.0362, 0.4666, 0.6135], ["Al", 0.9594, 0.3215, 0.5683], ["O", 0.5313, 0.9635, 0.7083], ["O", 0.2993, 0.8313, 0.7592], ["O", 0.1672, 0.3959, 0.378], ["Al", 0.7569, 0.6559, 0.1345], ["N", 0.7087, 0.4009, 0.0937], ["Al", 0.4161, 0.4279, 0.6683], ["O", 0.204, 0.3949, 0.0281], ["N", 0.425, 0.9979, 0.1747], ["Al", 0.5615, 0.9184, 0.2229], ["N", 0.7649, 0.8239, 0.7975], ["O", 0.0524, 0.7503, 0.5729], ["Al", 0.1251, 0.8527, 0.0011], ["Y", 0.5197, 0.5851, 0.9883], ["O", 0.8845, 0.1728, 0.5237], ["N", 0.2496, 0.7807, 0.083], ["O", 0.1971, 0.0766, 0.142], ["O", 0.1694, 0.6245, 0.7471], ["N", 0.5387, 0.3615, 0.3243], ["O", 0.0303, 0.8325, 0.1207], ["O", 0.3449, 0.1883, 0.9861], ["O", 0.6222, 0.5864, 0.1878], ["Al", 0.1409, 0.5446, 0.3621], ["Al", 0.8173, 0.1004, 0.6474], ["O", 0.0863, 0.6048, 0.9888], ["Al", 0.5315, 0.7738, 0.4587], ["Al", 0.3665, 0.6333, 0.5094], ["O", 0.0784, 0.3965, 0.8394], ["Al", 0.7732, 0.4711, 0.9628], ["O", 0.7136, 0.362, 0.8692], ["N", 0.5138, 0.7811, 0.1401], ["N", 0.6184, 0.7429, 0.5901], ["Al", 0.0407, 0.3238, 0.3307], ["O", 0.2522, 0.0206, 0.3921], ["O", 0.2166, 0.6044, 0.4888], ["Al", 0.7624, 0.9149, 0.4397], ["N", 0.046, 0.8224, 0.8555], ["Al", 0.8974, 0.4992, 0.3202], ["Al", 0.6532, 0.4378, 0.236], ["O", 0.9199, 0.4199, 0.9943], ["O", 0.8886, 0.5984, 0.1863], ["Al", 0.7775, 0.6659, 0.8243], ["O", 0.5515, 0.1763, 0.9063], ["O", 0.2934, 0.2136, 0.5452]]}, "run_times": ["r²SCAN and HSE06 on the channel's crystal in our DFT code (8 atoms): 8 s on 16 vCPUs (Intel Xeon).", "melt and quench of the insulator on the channel with PET-MAD, 10 runs (296 atoms): 1,371 to 2,612 s each on 16 vCPUs (AMD EPYC).", "r²SCAN relaxation of the stack in our DFT code, 10 runs (392 atoms): 145 to 282 s each on 16 vCPUs (AMD EPYC).", "melt, quench and vibrations of the glass with PET-MAD, on its energy's gradient, 6 runs (129 atoms): 4,105 to 6,930 s each on 4 vCPUs (AMD EPYC).", "r²SCAN relaxation of the glass in our DFT code, 6 runs (129 atoms): 96 to 263 s each on 16 vCPUs (AMD EPYC, Intel Xeon).", "levels of the glass in our DFT code, once with HSE06 and twice with dielectric-dependent PBE0, 6 runs (129 atoms): 146 to 419 s each on 16 vCPUs (AMD EPYC, Intel Xeon)."]}